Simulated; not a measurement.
{"formula": "TbPuPBr2", "space_group": "P3m1", "property": "band gap", "method": {"name": "HSE06, without phonons or spin–orbit coupling", "program": "our DFT code", "known_error": "In our tests HSE06 left no gap in two magnets that are measured to have one of about 1 eV or more."}, "notes": ["The calculation keeps the crystal's symmetry, so it could miss a gap that needs orbitals or charges to order, or atoms to pair.", "The remaining notes are on the crystal's structure and ground state.", "Tb is calculated as trivalent, with its 4f electrons held in the core, so their moment and levels are left out. Its PAW file is pslibrary's, regenerated with an added f projector that was set by agreement with VASP.", "A partly filled 5f shell has several states in r²SCAN, and a calculation can end in one that is up to 0.1 eV per atom above the lowest, with another gap and another ranking of the magnetic orders. In our tests, r²SCAN's volumes for metals with moments on plutonium ran from 6% too small to 10% too large.", "The ground state's moments on plutonium are the spins alone, without the orbital moments that spin–orbit coupling brings. The real moments on plutonium, and their order, may be quite different, and in many such metals they vanish.", "DFT can miss strong correlation in the 5f bands of plutonium, so the real states at the Fermi level may be quite different.", "Without a U, r²SCAN+rVV10 can turn an insulating oxide or halide with moments into a metal.", "The ground state's values with spin–orbit coupling are our DFT code's without it, plus the changes that VASP finds in r²SCAN, since our DFT code can't add it with our PAW files that hold 4f electrons in the core.", "r²SCAN+rVV10 can give a metal moments that are too large, or that the real one lacks, and can choose the wrong order."], "caution": "Some of these results are doubtful; see the notes after them.", "structure": {"cell": {"a": 4.005, "c": 9.944}, "sites": [["Tb", "1a", 0, 0, 0], ["Pu", "1b", "1/3", "2/3", 0.3167], ["P", "1c", "2/3", "1/3", 0.1541], ["Br", "1a", 0, 0, 0.5058], ["Br", "1b", "1/3", "2/3", 0.8197]], "relaxed_in": "r²SCAN+rVV10", "starting_structure": "a calculated one from the Open Quantum Materials Database"}, "values": {"band_gap_eV": 0.0}, "ground_state": {"method": "r²SCAN+rVV10", "program": "our DFT code", "energy_above_hull_meV_per_atom": 0, "band_gap_eV": 0.0, "band_gap_with_spin_orbit_eV": 0.0, "magnetic_order_without_4f_moments": "ferromagnetic", "kind_of_order_is_decided_in_this_method": false}, "notes_on_the_results": {"notes": ["Neither spin has a gap at the Fermi level in HSE06.", "HSE06's state is the lower of two that were found with the d or f orbitals filled differently, by 40 meV per atom.", "The remaining notes are on the crystal's structure and ground state.", "The magnetic order is undecided, since the lowest states are too close to rank with confidence.", "Spin–orbit coupling takes the ground state's density of states at the Fermi level from 0.33 to 0.42 per eV per atom."]}, "run_times": {"this_property": ["Our DFT code, HSE06 single point with band energies, 4 runs (5 atoms, 144 k-points, bands at 4 k-points, spin-polarised): 2.7 to 16 min each on 16 vCPUs (Intel Xeon), summing to 40 min.", "Our DFT code, PBEsol+U single point, 5 runs (5 atoms, 36 k-points, spin-polarised): 13 to 64 s each on 4 vCPUs (Intel Xeon), summing to 2.5 min.", "Our DFT code, PBEsol+U search for the lowest filling of the orbitals (5 atoms, 36 k-points, spin-polarised, light settings): 3.7 min on 4 vCPUs (Intel Xeon).", "Together these used 11 vCPU-hours."]}}